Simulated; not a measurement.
{"formula": "BaMgZnS3", "space_group": "Cmcm", "property": "band gap", "method": {"name": "HSE06, without phonons or spin–orbit coupling, but for the values that name the coupling", "program": "dft", "known_error": "In our tests on 150 semiconductors to which it gave 1 to 4 eV, HSE06 missed the measured gap by 0.3 eV on average, and was up to about 1 eV too narrow in ionic ones."}, "notes": ["Coordinates of k are in the reciprocal axes of the conventional cell."], "values": {"band_gap_eV": 3.16, "gap_type": "indirect", "valence_top_at": "Γ", "conduction_bottom_at": "zone-boundary point k = (0, 1, 0)", "least_direct_gap_eV": 3.4, "least_direct_gap_at": "zone-boundary point k = (0, 1, 0)", "band_gap_with_spin_orbit_eV": 3.15}, "structure": {"cell": {"a": 3.97, "b": 13.571, "c": 9.92}, "sites": [["Ba", "4c", 0, 0.2524, 0.25], ["Mg", "4a", 0, 0, 0], ["Zn", "4c", 0, 0.5325, 0.25], ["S", "4c", 0, 0.9361, 0.25], ["S", "8f", 0, 0.3737, 0.5575]], "relaxed_in": "r²SCAN", "starting_structure": "a calculated one from the Alexandria database"}, "ground_state": {"method": "r²SCAN", "program": "dft", "energy_above_hull_meV_per_atom": 35, "band_gap_eV": 2.61, "magnetic_order": "none"}, "notes_on_the_results": {"notes": ["The gap with spin–orbit coupling is HSE06's, less the 0.01 eV that the coupling takes from the gap in r²SCAN on this structure."]}, "run_times": {"this_property": ["HSE06 single point with band energies (12 atoms, 48 k-points, bands at 1 k-point): 20 s on 16 vCPUs (AMD EPYC).", "r²SCAN+SOC single point with band energies (12 atoms, 48 k-points, with a search for the band edges over many further k-points): 17 s on 16 vCPUs (AMD EPYC).", "Together these used 9.9 vCPU-minutes.", "Of these, the runs added for a study of the band edges with spin–orbit coupling (methods run: r²SCAN+SOC) used 4.5 vCPU-minutes.", "A calculation may also rest on runs that weren't added for it."]}}